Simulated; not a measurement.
{"formula": "Y2Mo3Si4", "space_group": "P2_1/c", "property": "vacancy", "of": {"defect": "Mo vacancy", "site": ["Mo", "4e", 0.2497, 0.6624, 0.2513], "charge": 0}, "method": {"name": "r²SCAN supercell, relaxed in a fixed cell", "program": "dft", "known_error": "In 25 pure metals the vacancy's energy was 0.3 eV from the measured one on average and up to 1.1 eV off; no alloy or metallic compound was checked, and of magnetic compounds only two oxides, whose O vacancies were 0.3 and 0.9 eV too high."}, "notes": ["It is in a supercell of 54 atoms that repeats every 9.7 Å.", "In the compound the chemical potential of Mo is at most its element's, and wherever it is lower, the vacancy costs less by as much.", "An element's sites are numbered in the order in which the structure lists them.", "The remaining notes are on the crystal's structure and ground state.", "A real form can lie above another if it is made at high pressure or temperature. DFT can also misrank two forms, as r²SCAN puts rutile above anatase, and hcp Co above bcc."], "caution": "The crystal's structure or ground state is in some doubt; see the notes after the results.", "values": {"formation_energy_with_its_atom_put_in_its_element_eV": 2.58, "the_same_with_no_atom_moved_eV": 2.84, "element_as": "bcc Mo (space group Im-3m)", "change_of_net_moment_muB": 0.0}, "structure": {"cell": {"a": 6.848, "b": 6.913, "c": 6.737, "beta": 108.86}, "sites": [["Y", "4e", 0.3088, 0.17, 0.4374], ["Mo", "2a", 0, 0, 0], ["Mo", "4e", 0.2497, 0.6624, 0.2513], ["Si", "4e", 0.0056, 0.6313, 0.8727], ["Si", "4e", 0.4094, 0.5454, 0.6307]], "relaxed_in": "r²SCAN", "starting_structure": "a calculated one from the Materials Project"}, "ground_state": {"method": "r²SCAN", "program": "dft", "energy_above_hull_meV_per_atom": 7, "magnetic_order": "none"}, "notes_on_the_results": {"notes": ["Of the sites that DFT relaxed, the cheapest is Mo2.", "Relaxing moves the nearest atoms: 6 Si by between 0.20 Å inwards and 0.03 Å outwards; 1 Mo by 0.05 Å outwards.", "A learned potential (PET-OMat) gave DFT its first guesses, and found no other low minimum by pushing the atoms around this vacancy. Also relaxed: Mo1, 0.19 eV higher (its largest move is Mo's 0.06 Å). That comparison is only on the relaxation's coarser k-points.", "The remaining notes are on the crystal's structure and ground state.", "The crystal lies 7 meV per atom above another structure of this formula, one built by analogy with a form of Lu₂Mo₃Si₄, in space group Pnma."]}, "run_times": {"this_property": ["The learned potential PET-OMat, relaxations of a supercell with a vacancy (53 atoms, 2 defect positions): 18 s on 16 vCPUs (AMD EPYC).", "r²SCAN relaxation in a fixed cell, 3 runs (3×3×3 k-mesh): from 30 s to 57 s (both of those: 53 atoms, 5 steps) on 16 vCPUs (AMD EPYC), summing to 2.1 min.", "r²SCAN single point, 8 runs: from 19 s (53 atoms, 3×3×3 k-mesh) to 2.9 min (53 atoms, 180 k-points) on 16 vCPUs, summing to 8.7 min.", "r²SCAN single point (18 atoms, 81 k-points): 37 s on 4 vCPUs (Intel Xeon).", "Together these used 3.0 vCPU-hours.", "Its runs, timed or not, include those on the perfect crystal, but not any shared ones behind its element's energy."]}}